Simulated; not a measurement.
{"formula": "C7H8Cl3N4ORe", "space_group": "P-1", "property": "band gap", "method": {"name": "HSE06, without phonons or spin–orbit coupling, but for the values that name the coupling", "program": "dft", "known_error": ""}, "notes": ["HSE06's band edges were sought on its k-mesh, at points where the ground state's bands lie at or near their edges, and where its own levels pointed to a narrower gap. So a place that symmetry doesn't fix is usually taken from those bands, and is only rough.", "The change that spin–orbit coupling makes to the gap is from HSE06 made self-consistent with it.", "Coordinates of k are in the reciprocal axes of the conventional cell."], "structure": {"cell": {"a": 6.733, "b": 7.399, "c": 12.209, "alpha": 104.14, "beta": 97.23, "gamma": 102.03}, "sites": [["Re", "2i", 0.1223, 0.1954, 0.2186], ["C", "2i", 0.058, 0.7643, 0.2468], ["C", "2i", 0.1925, 0.8795, 0.4591], ["C", "2i", 0.277, 0.1905, 0.4727], ["C", "2i", 0.2803, 0.0582, 0.5364], ["C", "2i", 0.3147, 0.3339, 0.8487], ["C", "2i", 0.32, 0.0671, 0.8985], ["C", "2i", 0.4421, 0.2477, 0.9056], ["O", "2i", 0.2795, 0.0825, 0.1484], ["N", "2i", 0.1302, 0.2068, 0.8087], ["N", "2i", 0.1295, 0.0431, 0.841], ["N", "2i", 0.1393, 0.9078, 0.3561], ["N", "2i", 0.1929, 0.0985, 0.3625], ["H", "2i", 0.0225, 0.6241, 0.263], ["H", "2i", 0.1719, 0.7687, 0.1908], ["H", "2i", 0.1653, 0.7362, 0.4694], ["H", "2i", 0.328, 0.3453, 0.4993], ["H", "2i", 0.3408, 0.0873, 0.6266], ["H", "2i", 0.3404, 0.4735, 0.833], ["H", "2i", 0.3565, 0.9506, 0.9286], ["H", "2i", 0.398, 0.6916, 0.0538], ["Cl", "2i", -0.0025, 0.6746, 0.9285], ["Cl", "2i", 0.1254, 0.6685, 0.6737], ["Cl", "2i", 0.3644, 0.4913, 0.311]], "relaxed_in": "r²SCAN+rVV10", "starting_structure": "a measured one from the Crystallography Open Database"}, "values": {"band_gap_eV": 2.54, "gap_type": "indirect", "valence_top_at": "zone-boundary point k = (0.5, −0.5, 0.5)", "conduction_bottom_at": "zone-boundary point k = (0, 0.5, −0.5)", "least_direct_gap_eV": 2.59, "least_direct_gap_at": "near k = (0.08, −0.29, 0.4)", "band_gap_with_spin_orbit_eV": 2.52, "least_direct_gap_with_spin_orbit_eV": 2.57}, "ground_state": {"method": "r²SCAN+rVV10", "program": "dft", "energy_above_hull_meV_per_atom": 279, "band_gap_eV": 1.36, "band_gap_with_spin_orbit_eV": 1.32, "magnetic_order": "none"}, "run_times": {"this_property": ["HSE06 single point with band energies (48 atoms, 24 k-points, bands at 5 k-points): 48 s on 32 vCPUs (Intel Xeon).", "HSE06 single point with band energies (48 atoms, 8 k-points, bands at 3 k-points): 19 s on 16 vCPUs (AMD EPYC).", "HSE06+SOC single point with band energies (48 atoms, 8 k-points, bands at 3 k-points): 4.6 min on 32 vCPUs (Intel Xeon).", "Together these used 2.9 vCPU-hours."]}}